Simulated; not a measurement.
{"material": "amorphous SiO₂/largely crystalline HfO₂ with an oxide layer of Sm, at 3.6×10¹⁴ cations/cm²", "family": "thinner and thicker dipole layers between amorphous silica and largely crystalline hafnia", "design": {"dopant": "Sm", "codopant": null, "share": 50, "cations": 4}, "added_cations_1e14_per_cm2": {"Sm": 3.63}, "method": "Learned potentials made this structure. NEP89 quenched the two films, and PET-MAD relaxed them, and then, with every mass set to 25 u, melted the middle of the stack at 5000 K, held it at 3200 K for 4.5 ps, cooled it to 1400 K in 9 ps and then to 100 K, and relaxed it. r²SCAN in our DFT code at 500 eV (PAW, Γ point, dipole correction) then relaxed it for up to 12 steps, towards 0.12 eV/Å. Atoms tagged 0 stayed where the potentials put them, and those tagged 2 moved as one body. The undoped stacks' and crystalline oxides' values were calculated beforehand in our DFT code, with the same PAW files. A threshold shift is the vacuum step of a blank, which is the same stack with a layer of HfO₂, less this stack's. The learned potential is poor for open 4f shells, so it melted Y in place of Sm, and only the DFT relaxation tells the two apart. There Sm is trivalent, with its 4f electrons held in the core, so their levels are left out of the gap. The blank's layer has as many cations as this one. What HSE06 adds to the blank is taken from a blank with eight. No cell was tested for whether bonds still join the silica to the hafnia.", "check_against_measurements": "At this dose the method failed its check. With La, Al and Y, mean shifts from the blank were 0.165 V off, where predicting no shift gives 0.166, though the three came out in the measured order. From the stack with no layer, which wasn't the check's zero, they were 0.05 V off. The measured values were interpolated or scaled from other doses, and the other elements and quantities are unchecked at this one. No measured shift was compared for Sm.", "limits": "There is no silicon channel, gate metal or fixed charge, and the layer was put at the interface by hand. The potentials have no explicit long-range electrostatics. PET-MAD's energies favour large dipoles more than r²SCAN's do, so it probably exaggerates differences between layers. The slab's free faces can set its gap. The melt's height is fixed by an assumed volume for each oxide, which the added thickness mostly repeats.", "note": "This is one small glass. Its step scatters from glass to glass by 0.6 to 1.2 V, depending on the layer, so only the mean of many is a prediction. A state's shares are as our DFT code divides it among the atoms, and another division would give other shares.", "caution": "Some of these results are doubtful; see the notes after them.", "zero_of_the_shifts": "The blank only adds HfO₂ to HfO₂, which should shift nothing, yet its vacuum step lies 0.21 ± 0.05 V from that of the stack with no layer, for an unknown cause. So the zero of these shifts is unsure by about that much, and those from the blank were mostly more negative than the measured ones.", "threshold_shift_of_all_cells_V": {"mean": -0.344, "standard_error": 0.074, "cells": 128, "mean_from_the_stack_with_no_layer": -0.13}, "r2SCAN": {"vacuum_step_hafnia_less_silica_eV": 0.077, "slab_gap_eV": 3.611, "highest_filled_state_shares": {"O": 0.96, "Si": 0.0, "Hf": 0.04, "Sm": 0.0}, "lowest_empty_state_shares": {"O": 0.5, "Si": 0.04, "Hf": 0.41, "Sm": 0.06}, "threshold_shift_V": -1.405, "largest_force_left_eV_per_angstrom": 0.418, "dopants": {"Sm": {"effective_coordination_number": 5.63, "oxygen_bond_angstrom": 2.32, "share_of_its_oxygens_on_Si": 0.35, "share_of_its_oxygens_on_Hf": 0.71}}, "Si_O_Si_bridges": 44, "oxygens_on_one_Si": 8, "O_O_bonds": 0}, "structure_from_the_learned_potentials": {"cell_angstrom": [10.5, 10.5, 28.0], "elements": "O Si O O Si O O O Si O O O Si Si O O Si O O Si Si Si O O O O O O O Si Si O O Si O Si Si O Si O O O O O O O Si O O Si O Si O Si O Si O O O Si O O O Si O O Si Si O O O O O O Hf O O Hf O Hf O Hf O O Hf O O O O O O Hf O O Hf Hf O O Hf O Hf O O O O O O Hf Hf Hf O Hf O Hf Hf O Hf O O O O Hf O O O Hf Hf O O Hf O O O Hf O O Hf O O O Hf O O O O O O Sm Sm Sm O O Sm O", "tags": "1110100111100111100000000110110111001101000010001111101001101001000010112221222212112121221121211111221121111122211211221122122112221211122212211111111111", "positions_angstrom": [[9.607, 9.488, 10.447], [5.856, 3.452, 13.527], [5.978, 6.183, 9.225], [5.727, 4.44, 7.404], [2.748, 8.162, 10.992], [9.86, 3.636, 6.004], [4.069, 10.345, 7.743], [7.454, 8.133, 10.506], [0.564, 1.794, 13.232], [6.806, 3.797, 9.727], [6.157, 7.722, 12.738], [3.89, 1.062, 5.4], [5.192, 7.603, 6.188], [6.062, 1.223, 11.228], [0.873, 5.012, 10.434], [3.216, 5.708, 9.2], [1.62, 6.066, 9.385], [2.062, 2.992, 5.753], [9.553, 6.292, 6.162], [6.739, 4.906, 8.562], [4.602, 10.347, 6.198], [10.162, 10.208, 6.63], [0.714, 2.523, 7.94], [4.682, 3.587, 5.316], [3.867, 2.398, 7.659], [7.946, 7.084, 15.131], [2.004, 1.342, 12.505], [0.279, 1.008, 5.833], [8.913, 2.287, 9.089], [8.549, 8.707, 9.457], [3.622, 2.554, 6.039], [1.53, 7.491, 10.154], [4.863, 4.689, 13.409], [6.865, 8.804, 11.866], [6.201, 0.14, 6.365], [4.479, 6.776, 9.032], [9.702, 9.719, 12.05], [0.632, 1.319, 10.319], [4.22, 1.172, 8.685], [3.106, 1.285, 9.87], [7.399, 4.626, 5.428], [4.439, 8.884, 5.49], [8.222, 4.952, 7.875], [5.248, 6.187, 5.394], [5.532, 1.313, 9.671], [1.017, 6.368, 7.87], [5.783, 4.693, 5.811], [9.318, 7.638, 8.498], [9.972, 5.698, 12.752], [10.373, 4.533, 11.672], [2.311, 9.705, 11.118], [2.044, 0.793, 10.963], [0.373, 1.745, 14.823], [8.778, 4.847, 6.328], [5.469, 2.082, 12.556], [7.301, 9.563, 6.868], [8.658, 9.953, 6.089], [0.39, 3.308, 12.606], [8.203, 9.376, 12.636], [10.303, 7.266, 7.254], [7.577, 1.78, 11.206], [10.142, 0.188, 8.184], [4.367, 7.405, 7.559], [8.089, 2.99, 10.27], [7.586, 9.566, 8.47], [0.325, 8.695, 6.6], [10.347, 1.604, 8.952], [0.586, 2.57, 6.325], [9.001, 4.07, 10.993], [6.732, 8.081, 6.465], [5.95, 10.172, 11.684], [4.154, 7.92, 10.167], [8.794, 9.502, 20.67], [5.295, 6.779, 20.869], [1.796, 8.253, 22.254], [7.049, 10.2, 14.844], [3.537, 1.857, 22.678], [0.042, 0.417, 21.148], [5.288, 4.25, 20.672], [0.042, 5.666, 21.155], [6.923, 2.982, 18.149], [5.297, 8.252, 22.259], [9.207, 7.658, 17.745], [1.664, 2.361, 18.22], [7.043, 0.415, 21.156], [5.476, 5.83, 16.603], [7.041, 1.855, 22.684], [2.078, 0.57, 16.481], [0.045, 9.548, 22.622], [1.793, 6.778, 20.867], [7.116, 0.193, 19.042], [8.539, 4.032, 18.542], [1.791, 1.529, 20.862], [5.652, 2.657, 15.004], [8.789, 3.002, 22.259], [0.172, 1.32, 16.964], [1.878, 5.229, 16.915], [1.929, 7.693, 17.712], [5.914, 3.79, 16.725], [0.519, 8.247, 15.548], [1.789, 3.001, 22.256], [7.048, 9.548, 22.632], [4.146, 9.465, 14.46], [10.414, 5.684, 15.315], [3.544, 7.109, 22.678], [4.339, 8.293, 17.509], [3.372, 5.468, 19.031], [5.385, 9.718, 18.467], [8.764, 9.627, 18.475], [8.655, 5.329, 14.527], [0.041, 1.854, 22.68], [3.543, 5.666, 21.153], [8.794, 6.779, 20.868], [3.381, 1.569, 17.588], [1.724, 4.278, 18.613], [8.792, 1.532, 20.866], [5.372, 0.432, 14.757], [0.053, 8.718, 12.971], [3.547, 9.551, 22.63], [0.046, 7.106, 22.683], [4.981, 0.49, 16.758], [7.301, 6.779, 17.193], [5.3, 9.499, 20.673], [5.293, 1.528, 20.87], [3.751, 0.35, 19.048], [8.796, 8.252, 22.256], [7.042, 5.664, 21.157], [10.482, 5.335, 18.854], [3.004, 6.926, 15.238], [3.542, 0.415, 21.152], [7.032, 4.297, 22.633], [1.799, 9.5, 20.669], [4.097, 3.408, 17.342], [5.289, 3.003, 22.258], [6.938, 8.663, 17.625], [9.786, 2.988, 17.474], [0.376, 6.745, 17.041], [8.783, 4.251, 20.675], [7.046, 7.105, 22.684], [1.789, 4.25, 20.673], [3.545, 6.424, 17.29], [0.034, 4.297, 22.629], [3.538, 4.3, 22.63], [9.972, 0.723, 12.597], [9.237, 10.412, 16.627], [7.391, 4.001, 13.614], [10.331, 0.329, 18.863], [4.563, 6.837, 13.72], [8.915, 9.142, 14.872], [2.656, 9.05, 16.032], [7.335, 5.718, 18.877], [7.949, 4.804, 16.453], [1.071, 6.98, 13.801], [2.849, 7.391, 12.421]]}, "structure_after_r2SCAN": {"cell_angstrom": [10.5, 10.5, 28.0], "elements": "O Si O O Si O O O Si O O O Si Si O O Si O O Si Si Si O O O O O O O Si Si O O Si O Si Si O Si O O O O O O O Si O O Si O Si O Si O Si O O O Si O O O Si O O Si Si O O O O O O Hf O O Hf O Hf O Hf O O Hf O O O O O O Hf O O Hf Hf O O Hf O Hf O O O O O O Hf Hf Hf O Hf O Hf Hf O Hf O O O O Hf O O O Hf Hf O O Hf O O O Hf O O Hf O O O Hf O O O O O O Sm Sm Sm O O Sm O", "tags": "1110100111100111100000000110110111001101000010001111101001101001000010112221222212112121221121211111221121111122211211221122122112221211122212211111111111", "positions_angstrom": [[9.587, 9.554, 10.421], [5.528, 3.308, 13.33], [5.972, 6.17, 9.226], [5.727, 4.44, 7.404], [2.804, 8.182, 10.969], [9.86, 3.636, 6.004], [4.069, 10.345, 7.743], [7.517, 8.052, 10.429], [0.517, 1.855, 13.166], [6.774, 3.756, 9.688], [6.154, 7.584, 12.507], [3.89, 1.062, 5.4], [5.192, 7.603, 6.188], [6.075, 1.128, 11.081], [0.807, 5.078, 10.394], [3.211, 5.72, 9.218], [1.619, 6.108, 9.383], [2.062, 2.992, 5.753], [9.553, 6.292, 6.162], [6.739, 4.906, 8.562], [4.602, 10.347, 6.198], [10.162, 10.208, 6.63], [0.714, 2.523, 7.94], [4.682, 3.587, 5.316], [3.867, 2.398, 7.659], [7.523, 7.076, 14.907], [1.974, 1.346, 12.512], [0.279, 1.008, 5.833], [8.909, 2.279, 9.053], [8.578, 8.723, 9.435], [3.622, 2.554, 6.039], [1.561, 7.546, 10.123], [4.528, 4.493, 13.053], [6.878, 8.72, 11.754], [6.201, 0.14, 6.365], [4.479, 6.776, 9.032], [9.654, 9.77, 12.032], [0.679, 1.321, 10.287], [4.22, 1.172, 8.685], [3.185, 1.327, 9.93], [7.399, 4.626, 5.428], [4.439, 8.884, 5.49], [8.222, 4.952, 7.875], [5.248, 6.187, 5.394], [5.614, 1.243, 9.519], [1.017, 6.368, 7.87], [5.783, 4.693, 5.811], [9.318, 7.638, 8.498], [9.828, 5.681, 12.682], [10.303, 4.557, 11.602], [2.38, 9.73, 11.119], [2.075, 0.806, 10.972], [0.279, 1.938, 14.742], [8.778, 4.847, 6.328], [5.356, 1.992, 12.29], [7.301, 9.563, 6.868], [8.658, 9.953, 6.089], [0.409, 3.343, 12.475], [8.174, 9.323, 12.563], [10.303, 7.266, 7.254], [7.578, 1.716, 11.148], [10.142, 0.188, 8.184], [4.367, 7.405, 7.559], [8.053, 2.949, 10.227], [7.586, 9.566, 8.47], [0.325, 8.695, 6.6], [10.347, 1.604, 8.952], [0.586, 2.57, 6.325], [8.931, 4.043, 10.961], [6.732, 8.081, 6.465], [5.956, 10.084, 11.545], [4.183, 7.968, 10.106], [8.584, 9.5, 20.403], [5.084, 6.777, 20.602], [1.585, 8.252, 21.988], [7.051, 10.384, 14.587], [3.326, 1.856, 22.412], [-0.169, 0.415, 20.882], [5.078, 4.248, 20.405], [-0.169, 5.664, 20.889], [6.971, 2.918, 17.692], [5.086, 8.251, 21.992], [9.087, 7.829, 17.457], [1.762, 2.301, 18.027], [6.832, 0.413, 20.889], [5.349, 5.676, 16.044], [6.83, 1.853, 22.417], [2.039, 0.642, 16.188], [-0.166, 9.547, 22.355], [1.582, 6.777, 20.6], [6.89, 0.176, 18.794], [8.382, 4.148, 18.278], [1.581, 1.528, 20.596], [5.252, 2.424, 14.725], [8.578, 3.0, 21.993], [0.19, 1.386, 16.822], [1.615, 5.157, 16.69], [2.09, 7.549, 17.583], [5.983, 3.711, 16.225], [0.6, 8.364, 15.523], [1.579, 2.999, 21.989], [6.838, 9.547, 22.365], [4.247, 9.124, 14.267], [10.106, 5.996, 15.237], [3.334, 7.107, 22.412], [4.77, 7.733, 17.478], [3.114, 5.247, 18.787], [5.293, 9.591, 18.244], [8.621, 9.723, 18.219], [8.435, 5.419, 14.409], [-0.169, 1.852, 22.413], [3.332, 5.664, 20.887], [8.583, 6.778, 20.601], [3.425, 1.595, 17.262], [1.345, 4.181, 18.379], [8.581, 1.53, 20.6], [5.278, 0.261, 14.447], [0.049, 8.792, 12.919], [3.336, 9.549, 22.363], [-0.164, 7.105, 22.416], [4.771, 0.162, 16.434], [6.843, 6.901, 16.976], [5.09, 9.498, 20.407], [5.082, 1.526, 20.603], [3.662, 0.279, 18.703], [8.585, 8.251, 21.99], [6.831, 5.663, 20.89], [10.255, 5.51, 18.649], [2.901, 6.814, 15.126], [3.331, 0.414, 20.886], [6.822, 4.295, 22.366], [1.588, 9.498, 20.402], [4.201, 3.424, 16.979], [5.078, 3.001, 21.991], [6.932, 8.912, 17.084], [9.958, 3.161, 17.521], [0.316, 6.859, 16.964], [8.573, 4.25, 20.408], [6.836, 7.103, 22.417], [1.579, 4.248, 20.406], [3.451, 6.068, 17.041], [-0.176, 4.295, 22.362], [3.327, 4.298, 22.363], [9.919, 0.788, 12.541], [9.179, 10.602, 16.443], [6.992, 3.985, 13.792], [10.24, 0.359, 18.656], [4.678, 6.672, 13.742], [8.8, 9.047, 14.919], [2.758, 9.013, 15.997], [7.074, 5.782, 18.616], [7.864, 4.905, 16.301], [1.067, 6.985, 13.69], [2.921, 7.358, 12.345]]}, "notes_on_the_results": {"known_limit": "Where our DFT code holds a lanthanide's 4f shell in the core, it uses pslibrary's PAW files with an added f projector. That projector was set by agreement with VASP, so a repeat in VASP isn't wholly independent. "}, "run_times": ["melt and quench of 2 cells with the learned potential PET-MAD, 64 runs (154 atoms): 2,962 to 6,970 s each on 4 vCPUs (AMD EPYC).", "r²SCAN relaxation in our DFT code, 128 runs (154 atoms): 125 to 928 s each on 16 vCPUs (AMD EPYC, Intel Xeon).", "HSE06 single point in our DFT code, 4 runs (154 atoms): 391 to 704 s each on 16 vCPUs (AMD EPYC, Intel Xeon)."]}